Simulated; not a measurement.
{"formula": "CaCoNiB2", "space_group": "I-4m2", "property": "plasma frequency and Fermi velocity", "method": {"name": "r²SCAN", "program": "The DFT code and BoltzTraP2 26.3.1", "known_error": "In our tests on 28 metals, its plasma frequencies missed the measured ones by 13% in the median and were mostly too high, most of all in the magnets Fe and FeSn, at 1.7 and 2.6 times the measured."}, "notes": ["BoltzTraP2 interpolated the bands from 338 irreducible k-points. The sums over the Fermi surface are at 300 K, without spin–orbit coupling. The plasma frequency is Drude's, unscreened. All electrons are taken to have one mean free path λ, which isn't calculated. Correlations that make electrons heavier are left out.", "The remaining notes are on the crystal's structure and ground state.", "r²SCAN puts the magnetic metals Cr, Fe and Co too low in energy beside many of their compounds, so one that has been made can seem unstable, most of all where that element is among its competing phases."], "values": {"plasma_frequency_eV": 4.11, "rms_fermi_velocity_1e5_m_per_s": 4.92, "resistivity_times_mean_free_path_1e-16_ohm_m2": 15.1, "lowest_plasma_frequency_eV": 3.78, "highest_plasma_frequency_eV": 4.69, "resistivity_times_mean_free_path_along_best_axis_1e-16_ohm_m2": 11.3, "resistivity_times_mean_free_path_along_worst_axis_1e-16_ohm_m2": 18.0}, "structure": {"cell": {"a": 3.494, "c": 10.032}, "sites": [["Ca", "2a", 0, 0, 0], ["Co", "2c", 0, 0.5, 0.25], ["Ni", "2d", 0, 0.5, 0.75], ["B", "4e", 0, 0, 0.3417]], "relaxed_in": "r²SCAN", "starting_structure": "a calculated one from the Alexandria database"}, "ground_state": {"method": "r²SCAN", "program": "dft", "energy_above_hull_meV_per_atom": 48, "magnetic_order": "none"}, "notes_on_the_results": {"notes": ["The plasma frequency is 3.78 eV in the ab plane and 4.69 along c, with a root mean square of 4.11. On their own k-mesh, these sums have 0.33 states per eV and atom at the Fermi level.", "The resistivity times λ is 18.0 × 10⁻¹⁶ Ω m² in the ab plane and 11.3 along c, with a harmonic mean of 15.1."]}, "run_times": {"this_property": ["r²SCAN single point with band energies, 3 runs (5 atoms, 800 k-points): from 12 s (bands at 117 k-points) to 20 s (bands at 338 k-points) on 4 vCPUs (AMD EPYC), summing to 51 s.", "BoltzTraP2, band interpolation and Boltzmann transport, 2 runs (5 atoms, 5 bands): 6 s (117 irreducible k-points) and 6 s (338 irreducible k-points) on 4 vCPUs (Intel Xeon).", "Together these used 4.2 vCPU-minutes."]}}